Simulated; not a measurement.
{"formula": "KLi3Cu4F12", "space_group": "C2/m", "property": "magnetic ground state among collinear orders", "method": {"name": "r²SCAN", "program": "dft", "known_error": "On insulators without a U in our tests, it told rightly whether a magnet has a net moment or is an antiferromagnet in 124 of 135, missed measured ordered moments by 0.4 μB on average, and gave an order to 9 of 22 that really have none. Its competing phases and elements may have used any of our builds. Put on one zero, their energies agreed within 0.13 meV per atom in nine of ten, but about one magnetic run in fifty ended in another state."}, "notes": ["The moments are spins alone, and a site's is that within a sphere whose radius is about 0.4 of its atom's shortest bond.", "A label such as Cu2 counts that element's sites, in the structure's order."], "caution": "Some of these results are doubtful; see the notes after them.", "structure": {"cell": {"a": 10.747, "b": 7.388, "c": 7.723, "beta": 134}, "sites": [["K", "2a", 0, 0, 0], ["Li", "2b", 0, 0.5, 0], ["Li", "2c", 0, 0, 0.5], ["Li", "2d", 0, 0.5, 0.5], ["Cu", "4e", 0.25, 0.25, 0], ["Cu", "4f", 0.25, 0.25, 0.5], ["F", "4i", 0.1728, 0, 0.8649], ["F", "4i", 0.186, 0, 0.499], ["F", "8j", 0.0246, 0.3131, 0.8479], ["F", "8j", 0.1828, 0.3176, 0.6605]], "relaxed_in": "r²SCAN", "starting_structure": "a calculated one from the Alexandria database"}, "values": {"magnetic_order": "antiferromagnetic", "kind_of_order_is_decided_in_this_method": true, "net_moment_μB_per_formula_unit": 0.0, "site_moments_μB": {"Cu2": [0.72, -0.72], "Cu1": [0.76, -0.76], "F3": [0.06, -0.06], "F4": [0.06, -0.06]}, "list_of_orders_from_another_structure_or_filling": [{"order": "parallel spins", "energy_meV_per_magnetic_atom": 0}, {"order": "spins opposed in 1/6 of the Cu–Cu pairs at 3.78 Å and 1/3 at 5.34 Å", "energy_meV_per_magnetic_atom": 14.5}, {"order": "spins opposed in 1/3 of the Cu–Cu pairs at 3.78 Å and half at 5.34 Å", "energy_meV_per_magnetic_atom": 29}, {"order": "spins opposed in 1/3 of the Cu–Cu pairs at 3.78 Å and 2/3 at 5.34 Å", "energy_meV_per_magnetic_atom": 34}, {"order": "the ground state's order (spins opposed in 2/3 of the Cu–Cu pairs at 3.78 Å and 2/3 at 5.34 Å)", "energy_meV_per_magnetic_atom": 101}, {"order": "spins opposed in all of the Cu–Cu pairs at 3.78 Å and none at 5.34 Å", "energy_meV_per_magnetic_atom": 167}]}, "ground_state": {"method": "r²SCAN", "program": "dft", "energy_above_hull_meV_per_atom": 36}, "notes_on_the_results": {"notes": ["By their coarse meshes of k-points, the list's energies can be several meV off.", "The runs in the list of orders had another structure, spin state or filling of the orbitals than the ground state, so their energies don't measure the coupling of its spins.", "The crystal's relaxation began in space group Im-3 with 20 atoms in the primitive cell, and didn't keep that symmetry.", "Spins are opposed in all of the Cu1–Cu1 pairs at 3.69 Å and in all of the Cu2–Cu2 pairs at 3.69 Å. The spins form alternating (110) layers, 2.7 Å apart.", "This is the lowest state found from seven collinear starts. The list's distances and energies, per Cu, are from rougher runs with fewer k-points, on the structure to which parallel spins first relaxed. With the two compared states relaxed and with the full k-points, this state lies 12.9 meV per Cu below parallel spins. The list leaves out the state without moments, which lies at +240.", "This order ends lower than in the list, after a relaxation that strains the crystal by up to 4.0% and shifts atoms by up to 0.19 Å.", "Parallel spins gain 124 meV per Cu by a distortion that changes the crystal's symmetry, to which an opposed order led, and the comparison allows for that.", "Without a U, the gap in r²SCAN of a compound with moments on an open d shell can be several times too narrow."]}}